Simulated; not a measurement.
{"step": "HCl* + O* → OH* + Cl*", "face": "ScSi(010)", "about": "Part of a network of reactions for the thermal atomic layer deposition of ScSi on itself. The slab was cut from the crystal at rev-vdW-DF2's lattice (a = 3.975, b = 9.870, c = 3.658 Å), and is 7.6 Å thick, with its lowest 50% of atoms held and Sc and Si outermost. In rev-vdW-DF2 it had the lowest surface energy of 26 endings of 9 low-index faces that aren't polar, each in its smallest cell, at chemical potentials midway between those of the film's equilibria with its two neighbouring solids. In rev-vdW-DF2's tests of this slab with Cl, CO and an adatom, a finer k-mesh than the energies' moved an energy of adsorption by up to 0.01 eV (0.6%), a wider cell (where the site was the same) by 0.007 eV (0.3%), and more held layers by 0.02 eV (1.1%), where the percentages are of those energies' mean size. Its low work function can bring the program's warning of density in the vacuum, but 7.5 Å more vacuum moved the energies of HN(CH₃)₂, CH₃ and Br by at most 0.001 eV (0.1% of their binding).", "method": "Plane-wave PAW DFT in our DFT code. rev-vdW-DF2 made the structures and vibrations, from starts that learned potentials proposed, and r²SCAN+rVV10, optB88-vdW and RPBE are single points on those structures. optB88-vdW is close kin to rev-vdW-DF2, so their agreement shows little, and RPBE has no dispersion, so it binds large fragments too weakly. A star marks what is adsorbed. Each fragment is alone in its cell on a clean face, where a film that grows is crowded and rough. Energies are electronic, with no zero-point energy unless they say so. The slab is Sc32Si32, with its lowest 32 atoms held, in a cell of 1.16 nm² by 25 Å, with a dipole correction. Its k-mesh is 2×2 shifted for structures and 3×3 for energies, which are extrapolated from a Gaussian smearing of 0.2 eV. Each energy had a search for lower electronic states. rev-vdW-DF2's also tested for a magnet, and the other methods have spin only where it found one. Wavenumbers are with the slab held still, so by the reduced mass the stretch of a bond to one of its atoms is too low, by up to about half where that atom is much the lighter. Reactants and products are each at their lowest found, and apart, from runs that aren't among those timed here. Atoms count as bonded within 1.22 times the sum of their covalent radii plus 0.1 Å, and hollows of different stacking aren't told apart.", "search": "The learned potential PET-MAD began 36 scans and 80 guesses with the bonds half made, and refined the lowest, which it also tried at 24 other places. Another learned potential climbed from 32 copies of the lowest tops. DFT tried 1 of the lowest paths, and a lower one may exist. Moves between sites and conformers are taken to be faster than the step. One calculator jumped between all these structures, which is the likely cause of any warning on its trajectory's energy.", "known_errors": ["Against 15 barriers of small molecules on Ru, Rh, Ir and NiAl, derived from measurements (three are those of functionals that match molecular beams, one of them RPBE), the mean absolute error was 0.41 eV (46% of the mean size) in rev-vdW-DF2, 0.50 (55%) in r²SCAN+rVV10, 0.35 (39%) in optB88-vdW and 0.16 (18%) in RPBE. On average rev-vdW-DF2 put the 7 from the gas 0.56 eV (77%) too low, the 5 splittings on the surface 0.29 eV (31%) too low and the 3 recombinations 0.28 eV (22%) too high. In rev-vdW-DF2, 29 differences between them of over 0.2 eV (0.87 on average) were 58% off, and 86% had the right sign. So rev-vdW-DF2 missed our pass mark (0.2 eV and 25%, with differences under 50% off and 85% right in sign). RPBE met it. Trends between faces are barely tested. No measured case had a halogen, a precursor or a large ligand, or was on Mo or a silicide.", "A random 162 steps were searched again on PET-MAD alone, about three times as hard and from another seed. In rev-vdW-DF2 its top was over 0.1 eV lower (about 14% of a typical barrier) in 24, and that much higher in 11. Only 10 of the lower ones were converged saddles that lead to the products, and those were at most 0.5 eV lower.", "As a test of the program alone, VASP made r²SCAN+rVV10 single points on the same structures for 1099 steps of smaller fragments without spin. Its barriers differed from our DFT code's by a mean 0.004 eV (0.6% of their mean size), and by at most 0.03."], "outcome": "On the lowest proposed path DFT couldn't converge this step's saddle, so the barrier is only an estimate, which may be too high or too low. The top is no stationary point: DFT relaxed it with its reacting coordinates held where PET-MAD's path was highest, and with springs on any other bond within the adsorbate that was about to part. ", "in_rev-vdW-DF2": {"apart": {"O*": "O to 2 Sc", "Cl*": "Cl to 2 Sc", "OH*": "O to 2 Sc"}, "at_the_top": {"bonds_to_the_slab_Å": {"O3–Sc(s)": [1.93, 1.94]}, "own_bonds_Å": {"Cl1–H2": 1.3}, "bader_charge_e": -1.31, "bader_charges_e": {"Cl1": -0.35, "H2": 0.26, "O3": -1.22}, "work_function_eV": {"clean": 2.93, "with_it": 2.96}, "d_band_centre_of_the_bonded_atoms_when_clean_eV": 1.38, "largest_move_of_a_slab_atom_Å": 0.53, "wavenumbers_cm-1": "67i 35i 64 144 183 223 422 490 2708", "structure_Å": "Cl1 0.00 0.00 2.75; H2 0.41 -0.61 3.82; O3 -1.89 -3.01 1.56; Sc(s) -2.90 -4.10 0.33; Sc(s) -0.85 -1.86 0.40"}}, "notes": ["HCl* has no energy, as it relaxed to Cl* + H*."], "run_times": ["a search for a fragment's poses with the learned potential PET-MAD (66 atoms): 144 s on 16 vCPUs (AMD EPYC).", "a search for a step's saddles with the learned potential PET-MAD (67 atoms): 1,203 s on 16 vCPUs (AMD EPYC).", "rev-vdW-DF2 search for a saddle and its ends in our DFT code, with the learned potential PET-MAD choosing the steps (67 atoms): 479 s on 16 vCPUs (AMD EPYC).", "rev-vdW-DF2 relaxation of a slab in our DFT code (64 atoms): 66 s on 16 vCPUs (Intel Xeon).", "rev-vdW-DF2 single point on a slab in our DFT code, with a search for lower electronic states, 3 runs (64 to 67 atoms): 26 to 448 s each on 16 vCPUs (AMD EPYC, Intel Xeon).", "r²SCAN+rVV10 single point on a slab in our DFT code, with a search for lower electronic states, 2 runs (64 to 67 atoms): 99 to 154 s each on 16 vCPUs (AMD EPYC, Intel Xeon).", "optB88-vdW single point on a slab in our DFT code, with a search for lower electronic states, 2 runs (64 to 67 atoms): 34 to 40 s each on 16 vCPUs (AMD EPYC).", "RPBE single point on a slab in our DFT code, with a search for lower electronic states, 2 runs (64 to 67 atoms): 41 to 48 s each on 16 vCPUs (AMD EPYC, Intel Xeon).", "searches for saddles and their ends with a learned potential, and not DFT (67 atoms): 39 s on one shared H100.", "rev-vdW-DF2 force constants of an adsorbate by finite differences in our DFT code (67 atoms): 295 s on 16 vCPUs (AMD EPYC)."]}